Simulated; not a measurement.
{"material": "amorphous Si₇₀La₃₀ oxide", "family": "silicate glasses and oxynitrides", "design": {"base": "Si", "second": "La", "second_percent": 30, "third": null, "third_percent": 0, "fourth": null, "fourth_percent": 0, "nitrogen": 0}, "nominal_atomic_percent": {"La": 10.53, "O": 64.91, "Si": 24.56}, "method": "One cell of this glass, which learned potentials quenched from the melt and DFT then relaxed. One cell's values scatter about the glass's. Springs kept the hot anions from pairing. So fast a quench leaves more disorder than a real glass has, and the composition may really crystallise or unmix. VASP then calculated the cells in r²SCAN+rVV10 at one k-point, without spin. A cell counts as relaxed if no force is over 0.15 eV/Å. A learned potential proposes how the ions follow a strain or a field, and directions in which it slides are pinned. That can leave one cell's modulus a fifth too high. The moduli are Voigt's averages, an upper bound. Neighbours are counted within 1.32 times the cation's usual distance to its three nearest anions, and their means are over the cations. The mean bond length averages each kind of bond's median. The formation energy is from the elements' crystals and molecules, whose runs had their own cutoff and k-meshes, with no correction. The electrons' responses are plain r²SCAN's. The spectrum is of independent electrons on a finer mesh, with the empty bands raised by HSE06's shift. Tauc's line is fitted where α is 30,000 to 200,000 per cm, and no gap is given where it ends well below the cells' lowest transitions. The index is at 633 nm, from ε∞ in a finite field, with that spectrum's dispersion.", "check_against_measurements": {"summary": "Against measurements on dense films and bulk glasses of oxides and oxynitrides, this method's mean error, and its root-mean-square error in a change, were: density 1% low and 5% (45 cases); Young's modulus 18% low and 21% (29 cases); index 1% high and 3% (34 cases); dielectric constant κ 3% low and 37% (76 cases); Tauc gap 13% low and 23% (31 cases, and 1 with no value). Over amorphous materials of all sorts, they were 1% high and 2% for 50 bond lengths, and 1% high and 13% for 53 coordination numbers. No formation energy or thermal conductivity was compared.", "properties": {"density": {"bar": "met", "least_change_taken_as_resolved": "12%"}, "Young's modulus": {"bar": "missed, with an error in a change of 21% (23% among films), against a bar of 11% and 64% for predicting no change", "least_change_taken_as_resolved": "26%"}, "refractive index": {"bar": "missed, with an error in a change of 4.1% among films, against a bar of 3.5% and 19% for predicting no change", "least_change_taken_as_resolved": "7%"}, "dielectric constant κ": {"bar": "missed, with an error in a change of 37% (45% among films), against a bar of 15% and 90% for predicting no change", "least_change_taken_as_resolved": "57%"}, "Tauc gap": {"bar": "missed, with an error in a change of 23%, against a bar of 9% and 39% for predicting no change", "least_change_taken_as_resolved": "26%"}, "mean bond length": {"bar": "missed, with an error in a change of 2.7% among films, against a bar of 2% and 22% for predicting no change", "least_change_taken_as_resolved": "4%"}, "mean coordination number": {"bar": "missed, with an error in a change of 13% (15% among films), against a bar of 10% and 69% for predicting no change", "least_change_taken_as_resolved": "17%"}}}, "known_limit": "In the comparison with measurements, five of nine films with much La or Zr had a calculated κ of 1.6 to 1.8 times the measured one, though two of LaLuO₃ had a third too little. So a rise in κ that comes from adding either may not be real.", "atoms_in_the_cell": {"La": 10, "O": 63, "Si": 24}, "density_g_per_cm3": 3.678, "youngs_modulus_gpa": 76.978, "mean_coordination": 4.824, "mean_bond_length_angstrom": 1.997, "formation_energy_ev_per_atom": -3.228, "static_dielectric_constant": 9.965, "refractive_index": 1.673, "tauc_gap_ev": 6.618, "bulk_modulus_gpa": 48.943, "shear_modulus_gpa": 31.093, "electronic_dielectric_constant": 2.758, "hse06_gap_between_levels_at_gamma_ev": 6.078, "failures": [], "structure_from_the_learned_potential": {"cubic_cell_side_angstrom": 11.142, "positions_angstrom": {"La": [[0.94, 7.339, 8.674], [1.212, 9.334, 4.972], [10.052, 0.542, 3.372], [3.863, 5.638, 0.983], [8.232, 7.155, 7.68], [6.721, 8.365, 3.283], [1.153, 2.992, 1.446], [6.489, 3.289, 9.466], [2.457, 1.671, 5.767], [8.253, 6.404, 0.412]], "O": [[4.014, 2.022, 4.339], [5.619, 0.648, 2.923], [9.008, 10.516, 9.845], [1.186, 2.785, 3.968], [4.739, 6.938, 3.01], [7.129, 10.057, 0.411], [8.758, 7.678, 2.403], [2.731, 3.508, 10.938], [8.9, 3.282, 11.016], [0.506, 5.228, 4.79], [4.63, 8.843, 4.756], [10.557, 7.343, 10.612], [0.719, 0.732, 1.777], [8.04, 4.249, 5.471], [7.147, 1.278, 10.276], [2.249, 4.767, 2.712], [4.563, 2.186, 9.393], [6.976, 1.979, 4.761], [10.965, 3.19, 9.476], [4.706, 5.353, 10.009], [7.26, 2.671, 7.432], [2.841, 9.688, 9.186], [0.042, 6.918, 2.026], [10.204, 8.944, 8.042], [5.476, 4.651, 5.29], [7.763, 10.655, 3.88], [1.103, 7.389, 6.345], [8.987, 5.245, 9.451], [2.385, 10.182, 0.677], [2.267, 1.034, 10.192], [0.489, 10.235, 9.845], [3.074, 10.53, 6.157], [3.77, 6.616, 5.525], [10.022, 2.683, 2.219], [6.968, 4.952, 3.176], [7.195, 6.789, 5.079], [4.977, 3.254, 2.234], [7.445, 2.612, 1.968], [10.828, 4.946, 0.302], [5.705, 10.993, 5.526], [8.932, 0.753, 0.951], [4.029, 4.936, 7.51], [2.335, 10.684, 3.469], [9.216, 1.824, 5.816], [2.32, 7.852, 3.7], [2.251, 2.765, 8.355], [2.82, 4.201, 5.365], [6.201, 6.245, 8.042], [10.363, 0.513, 7.974], [10.412, 7.474, 4.521], [3.255, 1.329, 1.824], [3.73, 7.36, 8.588], [5.193, 9.066, 10.044], [0.221, 0.492, 5.546], [1.879, 6.542, 0.035], [4.984, 9.363, 7.442], [6.273, 7.7, 0.956], [6.487, 4.713, 0.684], [10.683, 9.46, 3.036], [0.23, 2.755, 6.929], [10.008, 6.175, 6.785], [7.618, 7.946, 9.935], [1.007, 5.13, 8.225]], "Si": [[2.171, 0.04, 1.981], [6.924, 5.228, 4.802], [8.836, 2.366, 1.211], [4.708, 5.992, 8.557], [0.839, 3.568, 8.233], [9.966, 4.229, 10.2], [7.813, 2.706, 5.962], [10.265, 7.902, 2.948], [4.556, 9.955, 5.971], [6.533, 8.715, 10.86], [0.348, 6.528, 0.485], [4.454, 1.794, 2.844], [2.007, 10.6, 10.287], [3.06, 2.429, 9.777], [11.089, 6.471, 5.653], [10.532, 1.374, 6.634], [4.062, 5.098, 5.911], [1.678, 4.317, 4.162], [3.778, 7.502, 4.166], [10.283, 10.3, 8.9], [6.474, 3.887, 2.055], [8.003, 0.107, 10.868], [6.544, 0.498, 4.278], [4.217, 8.909, 8.793]]}}, "structure_relaxed_by_dft": {"cubic_cell_side_angstrom": 11.151, "positions_angstrom": {"La": [[0.955, 7.36, 8.684], [1.203, 9.343, 4.974], [10.062, 0.556, 3.378], [3.871, 5.641, 0.98], [8.262, 7.133, 7.712], [6.696, 8.375, 3.269], [1.153, 2.994, 1.446], [6.502, 3.289, 9.48], [2.463, 1.68, 5.76], [8.275, 6.401, 0.442]], "O": [[4.017, 2.029, 4.326], [5.624, 0.653, 2.913], [9.018, 10.526, 9.873], [1.191, 2.785, 3.974], [4.721, 6.941, 3.011], [7.128, 10.054, 0.422], [8.752, 7.702, 2.421], [2.718, 3.516, 10.948], [8.926, 3.277, 11.039], [0.518, 5.228, 4.801], [4.604, 8.859, 4.742], [10.572, 7.337, 10.598], [0.723, 0.732, 1.782], [8.059, 4.26, 5.432], [7.172, 1.297, 10.329], [2.244, 4.769, 2.7], [4.573, 2.194, 9.429], [6.972, 1.984, 4.765], [10.978, 3.193, 9.485], [4.723, 5.341, 10.014], [7.268, 2.711, 7.424], [2.848, 9.688, 9.197], [0.014, 6.931, 2.016], [10.209, 8.955, 8.047], [5.492, 4.658, 5.289], [7.762, 10.663, 3.89], [1.104, 7.403, 6.356], [8.975, 5.234, 9.469], [2.38, 10.178, 0.676], [2.268, 1.033, 10.194], [0.493, 10.242, 9.84], [3.054, 10.543, 6.165], [3.789, 6.63, 5.538], [10.034, 2.688, 2.227], [6.956, 4.979, 3.155], [7.199, 6.809, 5.063], [4.984, 3.261, 2.219], [7.46, 2.614, 1.992], [10.837, 4.955, 0.304], [5.69, 11.006, 5.524], [8.943, 0.742, 0.982], [4.036, 4.933, 7.514], [2.354, 10.678, 3.467], [9.223, 1.836, 5.821], [2.288, 7.83, 3.723], [2.264, 2.777, 8.365], [2.838, 4.21, 5.351], [6.2, 6.269, 8.041], [10.351, 0.52, 7.983], [10.429, 7.473, 4.527], [3.255, 1.326, 1.811], [3.73, 7.355, 8.605], [5.212, 9.066, 10.041], [0.223, 0.494, 5.556], [1.889, 6.55, 0.049], [4.964, 9.352, 7.427], [6.266, 7.69, 0.958], [6.53, 4.702, 0.663], [10.694, 9.476, 3.059], [0.24, 2.755, 6.94], [10.028, 6.161, 6.794], [7.64, 7.939, 9.962], [1.006, 5.143, 8.243]], "Si": [[2.175, 0.032, 1.981], [6.933, 5.245, 4.786], [8.843, 2.362, 1.222], [4.712, 5.99, 8.563], [0.849, 3.577, 8.244], [9.977, 4.229, 10.211], [7.822, 2.725, 5.95], [10.266, 7.916, 2.96], [4.539, 9.964, 5.965], [6.542, 8.707, 10.873], [0.351, 6.534, 0.483], [4.455, 1.799, 2.827], [2.009, 10.605, 10.293], [3.062, 2.433, 9.792], [11.106, 6.471, 5.659], [10.538, 1.381, 6.642], [4.076, 5.105, 5.912], [1.684, 4.321, 4.16], [3.761, 7.505, 4.17], [10.283, 10.313, 8.911], [6.485, 3.889, 2.045], [8.012, 0.102, 10.902], [6.539, 0.504, 4.278], [4.223, 8.907, 8.796]]}}, "run_times": ["melt and quench on the learned potential PET-MAD-S 1.6 (with VASP's single points, to correct its pressure), 6 runs (97 to 102 atoms): 3,868 to 13,700 s each on 4 vCPUs (AMD EPYC, Intel Xeon).", "r²SCAN+rVV10 relaxation in VASP, 6 runs (97 to 102 atoms): 293 to 856 s each on 16 vCPUs (AMD EPYC, Intel Xeon).", "r²SCAN response to a field in VASP, 4 runs (97 atoms): 994 to 2,770 s each on 16 vCPUs (AMD EPYC, Intel Xeon).", "r²SCAN+rVV10 force constants in VASP, 4 runs (97 atoms): 568 to 845 s each on 16 vCPUs (AMD EPYC, Intel Xeon).", "r²SCAN+rVV10 elastic constants in VASP, 6 runs (97 to 102 atoms): 1,039 to 2,807 s each on 16 vCPUs (AMD EPYC, Intel Xeon).", "HSE06 levels in VASP, 4 runs (97 atoms): 199 to 332 s each on 16 vCPUs (AMD EPYC, Intel Xeon).", "r²SCAN optical spectrum in VASP, 4 runs (97 atoms): 733 to 928 s each on 16 vCPUs (AMD EPYC, Intel Xeon).", "r²SCAN response to a field in VASP (again, by damped steps, as the Born charges had missed their sum rule) (97 atoms): 2,019 s on 16 vCPUs (Intel Xeon)."]}